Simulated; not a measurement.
{"formula": "Ti5Sn3", "space_group": "P6_3/mcm", "property": "surface energy and work function", "of": {"face": "(1 0 -1 2)", "termination": "Sn, with Ti at 0.37 Å beneath it as cut"}, "method": {"name": "r²SCAN on a slab", "program": "dft", "known_error": "In our r²SCAN tests, work functions were 0.2 eV too low on average and up to 0.7 (37 faces of 16 crystals), and five elements' mean surface energies within 21% of measurement; compounds' are untested."}, "notes": ["The surface stress is rough: in our test on one face of a metal, it went from 0.8 to 1.9 N/m with the mesh and the thickness.", "The cut breaks 23.3 Ti–Sn (2.83 to 2.96 Å), 23.3 Ti–Ti (2.71 to 3.39 Å) and 5.0 Sn–Sn (3.23 Å) bonds per nm², for the two new faces together.", "The slab is bare and stoichiometric. A learned potential (PET-OMat) chose its cut and starting positions, from which r²SCAN relaxed it. A reconstruction may have been missed, and no other thickness was tried.", "The values leave out spin–orbit coupling."], "caution": "Some of these results are doubtful; see the notes after them.", "values": {"surface_energy_J_per_m2": 1.48, "work_function_eV": 4.28, "tensile_surface_stress_averaged_over_directions_N_per_m": 0.8, "outer_atoms_move_out_from_slab_middle_A": {"Sn": 0.11}}, "structure": {"cell": {"a": 8.04, "c": 5.425}, "sites": [["Ti", "4d", "1/3", "2/3", 0], ["Ti", "6g", 0.2441, 0, 0.25], ["Sn", "6g", 0.6087, 0, 0.25]], "relaxed_in": "r²SCAN", "starting_structure": "a measured one from the Crystallography Open Database", "slab": {"atoms": 80, "thickness_A": 12.6, "surface_cell": {"a": 8.04, "b": 14.94, "gamma": 90.0}}}, "ground_state": {"method": "r²SCAN", "program": "dft", "energy_above_hull_meV_per_atom": 0, "magnetic_order": "none"}, "notes_on_the_results": {"notes": ["Relaxing moves Ti atoms by up to 1.1 Å, so the values are of a face that has rearranged, and may no longer end as it was cut."]}, "run_times": {"this_property": ["The learned potential PET-OMat, first guess at the structure, which DFT may not use (16 atoms): 12 s on 4 vCPUs (AMD EPYC).", "The learned potential PET-OMat, screening and relaxations of candidate slabs, 3 runs (at most 112 atoms): from 56 s (1 face) to 4.5 min (11 faces) on 16 vCPUs (AMD EPYC), summing to 6.8 min.", "r²SCAN relaxation in a fixed cell, 4 runs (cell with vacuum): from 20 s (32 atoms, 25 k-points, 5 steps) to 4.1 min (80 atoms, 15 k-points, 7 steps) on 16 vCPUs, summing to 5.8 min.", "r²SCAN single point, 7 runs: from 19 s (16 atoms, 588 k-points) to 2.1 min (16 atoms, 728 k-points) on 16 vCPUs, summing to 6.8 min.", "Together these used 5.2 vCPU-hours.", "These runs were for 4 cuts of its faces together."]}}